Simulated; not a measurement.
{"series": "Exchange of hydroxide, oxide or water for HF, to give M(III) with 1 × fluoride, at a net charge of −1", "what_changes": "the element M", "about": "These values are gathered from the members' own records, and the series may have further members that aren't given here. A pair of members is compared in the methods that have both. The methods disagree on it if two put it in opposite orders, each by more than any stated margin, and it's otherwise too close to tell if one is within that margin. Signs are counted likewise. A percentage is null where the mean size is within the margin. Agreement between methods doesn't show that they're right.", "quantities": [{"quantity": "log₁₀ K of exchange, with 12 outer waters", "methods_and_checks": ["Single points in def2-TZVPD and SMD water, with any CCSD(T) in a local approximation (DLPNO) and near its basis limit, on B3LYP-D4's structures and vibrations of the lowest forms that a learned potential proposed, at 25 °C. Any CCSD(T) has ωB97M-V's outer waters. All methods share their arrangements, which scatter by about 6 kJ/mol a solute, so small differences between members may be chance. We found too few measured constants of this sort to check it. As a rough guide, this is the check of our binding constants. Against 553 binding constants that were measured, or follow from measured constants, ωB97M-V's values with 12 outer waters were 2.5 powers of ten off on average (50% of their mean size), with a mean error of +1.8."], "members": [{"member": "B", "note": "[B(OH)₄]⁻ + HF ⇌ [BF(OH)₃]⁻ + H₂O.", "ωB97M-V": 5.6, "PBE0-D3(BJ)": 4.8, "r²SCAN-D4": 4.5, "CCSD(T)": 5.3}, {"member": "Sb", "note": "[Sb(OH)₄]⁻ + HF ⇌ [SbF(OH)₃]⁻ + H₂O.", "ωB97M-V": 9.6, "PBE0-D3(BJ)": 8.3, "r²SCAN-D4": 7.6, "CCSD(T)": 8.7}], "agreement": {"margin": 0.5, "all methods": {"on_each_member's_sign": {"agree": 2, "disagree": 0}, "on_each_pair's_order": {"agree": 1, "disagree": 0}}, "PBE0-D3(BJ) against ωB97M-V": {"on_each_member's_sign": {"agree": 2, "disagree": 0}, "on_each_pair's_order": {"agree": 1, "disagree": 0}, "mean_difference": -1.05, "mean_absolute_difference_as_percent_of_the_mean_size": 13.8, "mean_absolute_difference_in_changes_between_members_as_percent_of_their_mean_size": 12.5}, "r²SCAN-D4 against ωB97M-V": {"on_each_member's_sign": {"agree": 2, "disagree": 0}, "on_each_pair's_order": {"agree": 1, "disagree": 0}, "mean_difference": -1.55, "mean_absolute_difference_as_percent_of_the_mean_size": 20.4, "mean_absolute_difference_in_changes_between_members_as_percent_of_their_mean_size": 22.5}, "CCSD(T) against ωB97M-V": {"on_each_member's_sign": {"agree": 2, "disagree": 0}, "on_each_pair's_order": {"agree": 1, "disagree": 0}, "mean_difference": -0.6, "mean_absolute_difference_as_percent_of_the_mean_size": 7.9, "mean_absolute_difference_in_changes_between_members_as_percent_of_their_mean_size": 15.0}}}, {"quantity": "log₁₀ K of exchange, with no outer waters", "methods_and_checks": ["Single points in def2-TZVPD and SMD water, with any CCSD(T) in a local approximation (DLPNO) and near its basis limit, on B3LYP-D4's structures and vibrations of the lowest forms that a learned potential proposed, at 25 °C. Each species' form was chosen by ωB97M-V, allowing for outer waters, and so needn't be its lowest without them, or in another method. We found too few measured constants of this sort to check it. As a rough guide, this is the check of our binding constants. Against 553 binding constants that were measured, or follow from measured constants, ωB97M-V's values with no outer waters were 9.3 powers of ten off on average (185% of their mean size), with a mean error of +9.3."], "members": [{"member": "B", "note": "[B(OH)₄]⁻ + HF ⇌ [BF(OH)₃]⁻ + H₂O.", "ωB97M-V": 10.3, "PBE0-D3(BJ)": 10.1, "r²SCAN-D4": 10.6, "LC-ωPBE-D3(BJ)": 10.3, "CCSD(T)": 10.0}, {"member": "Sb", "note": "[Sb(OH)₄]⁻ + HF ⇌ [SbF(OH)₃]⁻ + H₂O.", "ωB97M-V": 12.1, "PBE0-D3(BJ)": 11.7, "r²SCAN-D4": 12.0, "LC-ωPBE-D3(BJ)": 12.7, "CCSD(T)": 11.1}], "agreement": {"margin": 0.5, "all methods": {"on_each_member's_sign": {"agree": 2, "disagree": 0}, "on_each_pair's_order": {"agree": 1, "disagree": 0}}, "PBE0-D3(BJ) against ωB97M-V": {"on_each_member's_sign": {"agree": 2, "disagree": 0}, "on_each_pair's_order": {"agree": 1, "disagree": 0}, "mean_difference": -0.3, "mean_absolute_difference_as_percent_of_the_mean_size": 2.7, "mean_absolute_difference_in_changes_between_members_as_percent_of_their_mean_size": 11.1}, "r²SCAN-D4 against ωB97M-V": {"on_each_member's_sign": {"agree": 2, "disagree": 0}, "on_each_pair's_order": {"agree": 1, "disagree": 0}, "mean_difference": 0.1, "mean_absolute_difference_as_percent_of_the_mean_size": 1.8, "mean_absolute_difference_in_changes_between_members_as_percent_of_their_mean_size": 22.2}, "LC-ωPBE-D3(BJ) against ωB97M-V": {"on_each_member's_sign": {"agree": 2, "disagree": 0}, "on_each_pair's_order": {"agree": 1, "disagree": 0}, "mean_difference": 0.3, "mean_absolute_difference_as_percent_of_the_mean_size": 2.7, "mean_absolute_difference_in_changes_between_members_as_percent_of_their_mean_size": 33.3}, "CCSD(T) against ωB97M-V": {"on_each_member's_sign": {"agree": 2, "disagree": 0}, "on_each_pair's_order": {"agree": 1, "disagree": 0}, "mean_difference": -0.65, "mean_absolute_difference_as_percent_of_the_mean_size": 5.8, "mean_absolute_difference_in_changes_between_members_as_percent_of_their_mean_size": 38.9}}}, {"quantity": "the product's shortest bond from the centre to that ligand, in Å", "methods_and_checks": ["B3LYP-D4 in C-PCM water, with no outer waters. Each species' form was chosen by ωB97M-V, allowing for outer waters, and so needn't be its lowest without them, or in another method."], "members": [{"member": "B", "note": "In [BF(OH)₃]⁻.", "B3LYP-D4": 1.479}, {"member": "Sb", "note": "In [SbF(OH)₃]⁻.", "B3LYP-D4": 2.207}]}]}